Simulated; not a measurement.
{"formula": "TaW3", "space_group": "Fm-3m", "property": "lattice thermal conductivity", "of": {"temperature_K": 300}, "method": {"name": "the phonons' Boltzmann equation with three-phonon, four-phonon and isotope scattering but none by electrons, and wave-like tunnelling between branches, on forces from r²SCAN", "program": "The DFT code, phono3py 4.13 and FourPhonon 1.3, with our own scripts for the force constants", "known_error": "In our test on six metals, against the lattice's part in published calculations that have the electrons' scattering, three came within 15% and three were about 2 to 4 times too high, and four carbides and nitrides that we checked for their high values were 4 to 9 times too high."}, "notes": ["The conductivity is the ordered model's. Scattering by disorder is left out, so the disordered alloy's may be several times lower, above all where it mixes unlike masses.", "The conductivity is a mean over directions, for the perfect lattice as it is at 0 K, whether or not that survives to this temperature.", "The force constants were fitted to the forces in 72 randomly displaced supercells, without the long-range forces of Born charges, which need a gap.", "In r²SCAN the crystal has no gap, or one of under 0.1 eV. Heat that electrons carry, which is most of a good metal's, is left out, and so is their scattering of phonons. In our test, InAs, InSb and black phosphorus, whose calculated gaps are under 0.1 eV, came within 13% of their measured conductivities. Cu, TiC and θ-TaN came within 15% of the lattice's part in published calculations that have that scattering, but W was 4 times as high. Al was about 2 to 3.5 times as high as published even without it. TiN, HfN, TaC and NbC, which were checked for their high values, were 4 to 9 times as high as published lattice parts.", "The strongest bonds set the cubic forces' share, which says little of a loosely held atom.", "The carriers' medians are weighted by the heat that each mode carries, and that of the free path needn't be the product of the other two. These medians follow whichever modes still carry the heat, so more scattering can raise them.", "Branches are counted from the lowest at each wavevector.", "The phonons' mesh has 3,375 wavevectors, and a listed mode's share of the heat is that of all its equivalent wavevectors together. The modes nearest Γ also stand for the longer waves that the mesh misses, so their shares, and those of the lowest frequencies, depend on the mesh.", "The grains' walls are taken to scatter every phonon.", "The heat capacity and the diffusivity too are the vibrations' alone.", "The supercells' electrons are smeared by 0.2 eV, which weakens any anomaly that comes from the Fermi surface.", "Wavevectors q are in the reciprocal axes of the conventional cell.", "The values leave out spin–orbit coupling."], "caution": "Some of these results are doubtful; see the notes after them.", "values": {"conductivity_W_per_m_K": 130, "isotopically_pure_conductivity_W_per_m_K": 160, "conductivity_in_100_nm_grains_W_per_m_K": 49, "lattice_thermal_diffusivity_mm2_per_s": 54, "isochoric_heat_capacity_MJ_per_m3_K": 2.41, "heat_carriers": {"median_free_path_nm": 170, "median_speed_km_per_s": 2.5, "median_lifetime_ps": 56, "percent_of_heat_capacity_that_carries_half_the_heat": 11}, "frequency_below_which_heat_is_carried_cm-1": {"50%": 124, "90%": 172}, "percent_of_heat_by_frequency_cm-1": {"0 to 40": 7, "40 to 60": 3, "60 to 80": 7, "80 to 100": 12, "100 to 120": 17, "120 to 140": 18, "140 to 160": 17, "160 to 180": 15, "over 180": 5}, "percent_of_heat_by_branch": {"1": 20, "2": 20, "3": 26, "4": 9, "5": 4, "6": 5, "7 to 12": 17}, "modes_that_carry_the_most_heat": [{"branch": 3, "at": "q = (1/15, 1/15, 1/15)", "equivalent_wavevectors": 8, "frequency_cm-1": 29, "speed_km_per_s": 4.7, "lifetime_ps": 460, "percent_of_heat": 2.1}, {"branch": 3, "at": "q = (2/15, 0, 0)", "equivalent_wavevectors": 6, "frequency_cm-1": 35, "speed_km_per_s": 5.0, "lifetime_ps": 310, "percent_of_heat": 1.1}, {"branch": 3, "at": "q = (7/15, 1/5, 1/15)", "equivalent_wavevectors": 48, "frequency_cm-1": 126, "speed_km_per_s": 4.2, "lifetime_ps": 65, "percent_of_heat": 1.1}, {"branch": 3, "at": "q = (1/3, 1/5, 1/15)", "equivalent_wavevectors": 48, "frequency_cm-1": 98, "speed_km_per_s": 4.4, "lifetime_ps": 53, "percent_of_heat": 1.0}, {"branch": 3, "at": "q = (2/5, 4/15, 2/15)", "equivalent_wavevectors": 48, "frequency_cm-1": 120, "speed_km_per_s": 4.1, "lifetime_ps": 52, "percent_of_heat": 0.9}, {"branch": 3, "at": "q = (7/15, 1/3, 1/15)", "equivalent_wavevectors": 48, "frequency_cm-1": 136, "speed_km_per_s": 3.9, "lifetime_ps": 60, "percent_of_heat": 0.9}, {"branch": 3, "at": "q = (8/15, 4/15, 2/15)", "equivalent_wavevectors": 48, "frequency_cm-1": 144, "speed_km_per_s": 3.7, "lifetime_ps": 52, "percent_of_heat": 0.7}, {"branch": 3, "at": "q = (7/15, 1/15, 1/15)", "equivalent_wavevectors": 24, "frequency_cm-1": 121, "speed_km_per_s": 4.4, "lifetime_ps": 72, "percent_of_heat": 0.7}], "heat_capacity_weighted_anharmonic_linewidth_percent_of_frequency": 0.074, "cubic_forces_at_classical_thermal_displacements_percent_of_harmonic": 7, "four_phonon_percent_of_heat_carrying_phonons_scattering": 10, "tunnelling_percent_of_conductivity": 0}, "structure": {"cell": {"a": 6.39}, "sites": [["Ta", "4a", 0, 0, 0], ["W", "4b", 0.5, 0.5, 0.5], ["W", "8c", 0.25, 0.25, 0.25]], "relaxed_in": "r²SCAN", "starting_structure": "an ordered model of a disordered alloy, made by putting other elements into a structure from the Materials Project or the Crystallography Open Database and relaxing it with the learned potential PET-OMat"}, "ground_state": {"method": "r²SCAN", "program": "dft", "energy_above_hull_meV_per_atom": 6, "magnetic_order": "none"}, "notes_on_the_results": {"notes": ["Its phonons live so long that scattering by electrons, which is left out, may well dominate. So the conductivity may be several times too high, and fall too fast with temperature.", "The conductivity would be 17% higher without four-phonon scattering, and 19% lower in the relaxation-time approximation.", "Our own correction for the longest sound waves, which phono3py's mesh samples poorly, gives 2% of the conductivity.", "A separate calculation of its harmonic spectrum, by frozen waves, found no imaginary mode at its own wavevectors."]}, "run_times": {"this_property": ["Drawing of randomly displaced supercells: 1 s on 4 vCPUs (AMD EPYC).", "r²SCAN single point, 70 runs: from 10 s (20 atoms, 72 k-points) to 77 s (32 atoms, 96 k-points) on 16 vCPUs, summing to 27 min.", "r²SCAN single point, 6 runs (16 atoms): from 29 s (4×4×4 k-mesh) to 33 s (72 k-points) on 4 vCPUs (AMD EPYC), summing to 3.0 min.", "phono3py and FourPhonon, phonon Boltzmann transport with three-phonon scattering and randomly sampled four-phonon processes, after a fit of force constants to given forces (4 atoms, 3,375 three-phonon q-points): 1.8 min on 16 vCPUs (AMD EPYC).", "Together these used 8.0 vCPU-hours."]}}